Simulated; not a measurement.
{"formula": "CeRhAs", "space_group": "Pnma", "property": "a calculation that gave no result", "of": "relaxed structure and ground state", "method": {"name": "r²SCANh", "program": "The DFT code and perhaps", "in_general": "The crystal is relaxed with density functional theory in a plane-wave PAW code, using r²SCANh, a hybrid of r²SCAN with a tenth of exact exchange, with spin. DFT starts from a learned potential's guess (PET-MAD or PET-OMat) where that lies near the starting structure, and from the starting structure too where the guess goes far. A few collinear magnetic orders are tried wherever a moment survives, and the relaxation keeps the starting symmetry unless such an order lowers it. All this is at 0 K, for perfectly ordered crystals, without zero-point energy, spin–orbit coupling, a Hubbard U or long-range dispersion forces. Here r²SCAN relaxes each crystal first and searches its magnetic orders. r²SCANh then relaxes it again on a coarser k-mesh, and its energy is corrected to the usual mesh by the change that r²SCAN shows between the two. That leaves an error of about 2 meV per atom in an insulator, and up to 20 in a metal. Where both functionals give a crystal no moments and a gap of over 0.15 eV, and r²SCAN shows that the coarser mesh displaces its structure, that is corrected in the same way."}, "notes": ["Its times may leave out other runs that it had begun."], "structure": {"relaxed_in": null, "starting_structure": "a measured one from the Crystallography Open Database", "before_relaxation": {"space_group": "Pnma", "cell": {"a": 7.535, "b": 4.308, "c": 7.365}, "sites": [["Ce", "4c", 0.0018, 0.25, 0.2278], ["Rh", "4c", 0.2212, 0.25, 0.5758], ["As", "4c", 0.2639, 0.25, 0.9125]]}}, "notes_on_the_results": {"notes": ["It was stopped before it finished."]}, "run_times": {"this_calculation": ["r²SCAN single point, 12 runs (12 atoms): from 40 s (144 k-points, light settings) to 4.7 min (144 k-points, spin-polarised, light settings) on 4 vCPUs (AMD EPYC), summing to 26 min.", "r²SCAN single point, 13 runs: from 37 s (12 atoms, 400 k-points) to 4.8 min (24 atoms, 192 k-points, spin-polarised) on 16 vCPUs (AMD EPYC), summing to 28 min.", "r²SCAN relaxation, 5 runs (spin-polarised): from 3.0 min (12 atoms, 60 k-points, 11 steps) to 19 min (24 atoms, 192 k-points, 9 steps) on 16 vCPUs (AMD EPYC), summing to 40 min.", "r²SCANh single point, 2 runs (24 atoms, 3×3×3 k-mesh, spin-polarised): 37 to 98 min each on 32 vCPUs.", "r²SCANh single point (12 atoms, 54 k-points): 3.0 min on 16 vCPUs (AMD EPYC).", "PBEsol+U single point, with its SCF unconverged (24 atoms, 6 k-points, spin-polarised): 2.7 min on 4 vCPUs (AMD EPYC).", "PBEsol+U single point, 2 runs (24 atoms, 6 k-points, spin-polarised): 2.6 to 9.3 min each on 4 vCPUs (AMD EPYC).", "PBEsol+U search for the lowest filling of the orbitals (24 atoms, 6 k-points, spin-polarised, light settings): 3.3 min on 4 vCPUs (AMD EPYC).", "r²SCANh relaxation, unfinished (24 atoms, 3×3×3 k-mesh, spin-polarised): 10 h on 32 vCPUs (Intel Xeon).", "Together these used 414 vCPU-hours."]}}